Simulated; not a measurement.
{"material": "amorphous Ga₀.₉Ta₀.₁O₁.₆ on GaN", "family": "amorphous insulators on GaN and silicon carbide", "design": {"channel": "GaN", "host": "Ga", "guest": "Ta", "share": 0.1, "nitrogen": 0}, "what": "one periodic stack of amorphous Ga₀.₉Ta₀.₁O₁.₆ and GaN(0001), with two interfaces", "formula": "Ga163Ta5H18N120O86", "method": "Quenched from the melt with the learned potential PET-MAD, and partly relaxed in r²SCAN with the channel's inner planes held. The barriers use this stack's line-up, HSE06 edges for the channel, and dielectric-dependent PBE0 edges for the vibrating glass. The channel is two mirrored halves, whose backs are capped with hydrogen and face each other across a gap.", "check_against_measurements": {"summary": "Barriers for holes were compared with 18 photoemission values from three groups, mostly of simple oxides on GaN. A change of insulator within one group's values was 0.63 eV off, against 1.03 eV for predicting no change, but among the metal oxides alone it was hardly better than predicting no change. Barriers for electrons failed the same check (1.6 eV off, no better than no change), and oxynitrides, the interface's own dipole and the other properties are unchecked.", "properties": {"barrier for holes": {"bar": "missed, with an error in a change of 0.63 eV, where 0.5 was allowed and predicting no change gives 1.03", "least_change_taken_as_resolved": "0.65 eV"}}, "failed": {"barrier for electrons": "an error in a change of 1.63 eV, against a bar of 0.50 and 1.60 for predicting no change"}}, "known_limit": "Against 12 measured cases on GaN and SiC, ten of this method's conduction edges were within about 0.8 eV, as often high as low. MgO's was about 3 eV too low, and that of an oxide of Al and Ti 1.5 eV too high. So a change in the barrier for electrons between insulators was no better than predicting none.", "caveats": ["By our own rule, a cell is partly crystallised if its cations' strongest Bragg peak is over half a perfect crystal's. Glassy ones have 0.15 to 0.4 of it, and some lie between.", "The hybrid's gaps of these glasses can miss those of real films by about 2 eV either way. Silica's is 9.9 eV against a measured 8.9 (Afanas'ev and Stesmans, 2000), and MgO's barriers on GaN are 2.3 eV for holes and 0.1 for electrons, against a measured 1.2 and 2.8 (Supardan and colleagues, 2019)."], "against_photoemission": "This very pair wasn't compared. In the check's Ga₂O₃ on GaN, the insulator's conduction edge over the channel's valence edge is 0.38 eV below one group's measured value, and the barrier for holes is within 0.1 eV of one group's measured value. This design may miss by another amount.", "quench_ps": 14.1, "partly_crystallised": false, "strongest_bragg_peak_of_the_cations": 0.276, "barriers_ev": {"electrons": 0.292, "holes": 1.553}, "r2scan_gap_at_one_k_point_ev": 2.367, "largest_force_left_ev_angstrom": 0.042, "structure_from_learned_potential": {"lattice_angstrom": [[9.567, 5.524, 0.0], [-9.567, 5.524, 0.0], [0.0, 0.0, 46.084]], "sites_fractional": [["Ga", 0.0043, 0.5029, 0.6082], ["Ga", 0.1694, 0.8328, 0.6081], ["Ga", 0.9991, 0.9966, 0.6085], ["Ga", 0.1632, 0.3324, 0.609], ["Ga", 0.337, 0.6693, 0.6094], ["Ga", 0.332, 0.1639, 0.6112], ["Ga", 0.5071, 0.4971, 0.6085], ["Ga", 0.6692, 0.8281, 0.6074], ["Ga", 0.5032, 0.003, 0.6084], ["Ga", 0.6701, 0.3321, 0.6073], ["Ga", 0.8368, 0.6653, 0.608], ["Ga", 0.8327, 0.1603, 0.6075], ["N", 0.1726, 0.6676, 0.5941], ["N", 0.3351, 0.0018, 0.5951], ["N", 0.1673, 0.1666, 0.5962], ["N", 0.3368, 0.4993, 0.597], ["N", 0.5039, 0.8347, 0.5953], ["N", 0.4991, 0.3267, 0.5951], ["N", 0.6694, 0.6633, 0.5937], ["N", 0.8336, 0.9957, 0.594], ["N", 0.6703, 0.1669, 0.5939], ["N", 0.8352, 0.4988, 0.5943], ["N", 0.0024, 0.8323, 0.5942], ["N", 0.9975, 0.3317, 0.5945], ["Ga", 0.1676, 0.6671, 0.5523], ["Ga", 0.3336, 0.0009, 0.5529], ["Ga", 0.1671, 0.1666, 0.5532], ["Ga", 0.3339, 0.5001, 0.5533], ["Ga", 0.5004, 0.8336, 0.5527], ["Ga", 0.4994, 0.3318, 0.5528], ["Ga", 0.6673, 0.6662, 0.552], ["Ga", 0.8335, 0.9995, 0.5521], ["Ga", 0.6671, 0.1667, 0.5521], ["Ga", 0.8337, 0.5, 0.5523], ["Ga", 0.0003, 0.8332, 0.5524], ["Ga", 0.9994, 0.3332, 0.5524], ["N", 0.0, 0.5, 0.5386], ["N", 0.1667, 0.8333, 0.5386], ["N", 0.0, 0.0, 0.5386], ["N", 0.1667, 0.3333, 0.5386], ["N", 0.3333, 0.6667, 0.5386], ["N", 0.3333, 0.1667, 0.5386], ["N", 0.5, 0.5, 0.5386], ["N", 0.6667, 0.8333, 0.5386], ["N", 0.5, 0.0, 0.5386], ["N", 0.6667, 0.3333, 0.5386], ["N", 0.8333, 0.6667, 0.5386], ["N", 0.8333, 0.1667, 0.5386], ["Ga", 0.0, 0.5, 0.4961], ["Ga", 0.1667, 0.8333, 0.4961], ["Ga", 0.0, 0.0, 0.4961], ["Ga", 0.1667, 0.3333, 0.4961], ["Ga", 0.3333, 0.6667, 0.4961], ["Ga", 0.3333, 0.1667, 0.4961], ["Ga", 0.5, 0.5, 0.4961], ["Ga", 0.6667, 0.8333, 0.4961], ["Ga", 0.5, 0.0, 0.4961], ["Ga", 0.6667, 0.3333, 0.4961], ["Ga", 0.8333, 0.6667, 0.4961], ["Ga", 0.8333, 0.1667, 0.4961], ["N", 0.1667, 0.6667, 0.4822], ["N", 0.3333, 1.0, 0.4822], ["N", 0.1667, 0.1667, 0.4822], ["N", 0.3333, 0.5, 0.4822], ["N", 0.5, 0.8333, 0.4822], ["N", 0.5, 0.3333, 0.4822], ["N", 0.6667, 0.6667, 0.4822], ["N", 0.8333, 1.0, 0.4822], ["N", 0.6667, 0.1667, 0.4822], ["N", 0.8333, 0.5, 0.4822], ["N", 0.0, 0.8333, 0.4822], ["N", 1.0, 0.3333, 0.4822], ["Ga", 0.1667, 0.6667, 0.4398], ["Ga", 0.3333, 1.0, 0.4398], ["Ga", 0.1667, 0.1667, 0.4398], ["Ga", 0.3333, 0.5, 0.4398], ["Ga", 0.5, 0.8333, 0.4398], ["Ga", 0.5, 0.3333, 0.4398], ["Ga", 0.6667, 0.6667, 0.4398], ["Ga", 0.8333, 1.0, 0.4398], ["Ga", 0.6667, 0.1667, 0.4398], ["Ga", 0.8333, 0.5, 0.4398], ["Ga", 0.0, 0.8333, 0.4398], ["Ga", 1.0, 0.3333, 0.4398], ["N", 0.0, 0.5, 0.4259], ["N", 0.1667, 0.8333, 0.4259], ["N", 0.0, 0.0, 0.4259], ["N", 0.1667, 0.3333, 0.4259], ["N", 0.3333, 0.6667, 0.4259], ["N", 0.3333, 0.1667, 0.4259], ["N", 0.5, 0.5, 0.4259], ["N", 0.6667, 0.8333, 0.4259], ["N", 0.5, 0.0, 0.4259], ["N", 0.6667, 0.3333, 0.4259], ["N", 0.8333, 0.6667, 0.4259], ["N", 0.8333, 0.1667, 0.4259], ["Ga", 0.0, 0.5, 0.3834], ["Ga", 0.1667, 0.8333, 0.3834], ["Ga", 0.0, 0.0, 0.3834], ["Ga", 0.1667, 0.3333, 0.3834], ["Ga", 0.3333, 0.6667, 0.3834], ["Ga", 0.3333, 0.1667, 0.3834], ["Ga", 0.5, 0.5, 0.3834], ["Ga", 0.6667, 0.8333, 0.3834], ["Ga", 0.5, 0.0, 0.3834], ["Ga", 0.6667, 0.3333, 0.3834], ["Ga", 0.8333, 0.6667, 0.3834], ["Ga", 0.8333, 0.1667, 0.3834], ["N", 0.1667, 0.6667, 0.3695], ["N", 0.3333, 1.0, 0.3695], ["N", 0.1667, 0.1667, 0.3695], ["N", 0.3333, 0.5, 0.3695], ["N", 0.5, 0.8333, 0.3695], ["N", 0.5, 0.3333, 0.3695], ["N", 0.6667, 0.6667, 0.3695], ["N", 0.8333, 1.0, 0.3695], ["N", 0.6667, 0.1667, 0.3695], ["N", 0.8333, 0.5, 0.3695], ["N", 0.0, 0.8333, 0.3695], ["N", 1.0, 0.3333, 0.3695], ["H", 0.3333, 1.0, 0.3474], ["H", 0.1667, 0.1667, 0.3474], ["H", 0.3333, 0.5, 0.3474], ["H", 0.5, 0.8333, 0.3474], ["H", 0.6667, 0.6667, 0.3474], ["H", 0.6667, 0.1667, 0.3474], ["H", 0.8333, 0.5, 0.3474], ["H", 0.0, 0.8333, 0.3474], ["H", 1.0, 0.3333, 0.3474], ["Ga", 0.9937, 0.4923, 0.0012], ["Ga", 0.1574, 0.8274, 0.0024], ["Ga", 0.9855, 0.9859, 0.9984], ["Ga", 0.1625, 0.3281, 0.9993], ["Ga", 0.3275, 0.6534, 0.001], ["Ga", 0.3327, 0.1651, 0.0014], ["Ga", 0.4977, 0.4918, 0.0], ["Ga", 0.662, 0.8303, 0.9995], ["Ga", 0.4908, 0.9903, 0.0007], ["Ga", 0.6624, 0.3272, 0.0012], ["Ga", 0.8287, 0.6546, 0.9996], ["Ga", 0.8316, 0.1606, 0.9981], ["N", 0.1631, 0.6611, 0.0135], ["N", 0.3276, 0.9947, 0.0149], ["N", 0.1577, 0.1568, 0.0118], ["N", 0.3299, 0.4897, 0.0147], ["N", 0.493, 0.8247, 0.0142], ["N", 0.4976, 0.3285, 0.0156], ["N", 0.6639, 0.6631, 0.0123], ["N", 0.8268, 0.9955, 0.014], ["N", 0.6626, 0.1571, 0.0125], ["N", 0.8287, 0.4924, 0.0155], ["N", 0.9898, 0.8247, 0.0149], ["N", 0.9959, 0.3252, 0.014], ["Ga", 0.1665, 0.6659, 0.0563], ["Ga", 0.3331, 0.9998, 0.0568], ["Ga", 0.1649, 0.1651, 0.0553], ["Ga", 0.333, 0.4983, 0.0565], ["Ga", 0.4995, 0.8323, 0.0563], ["Ga", 0.5001, 0.3332, 0.057], ["Ga", 0.6667, 0.6665, 0.0555], ["Ga", 0.8327, 0.9999, 0.056], ["Ga", 0.6669, 0.1655, 0.0557], ["Ga", 0.833, 0.4996, 0.0569], ["Ga", 0.9982, 0.8326, 0.0565], ["Ga", 0.9994, 0.3317, 0.0561], ["N", 0.0, 0.5, 0.0702], ["N", 0.1667, 0.8333, 0.0702], ["N", 0.0, 0.0, 0.0702], ["N", 0.1667, 0.3333, 0.0702], ["N", 0.3333, 0.6667, 0.0702], ["N", 0.3333, 0.1667, 0.0702], ["N", 0.5, 0.5, 0.0702], ["N", 0.6667, 0.8333, 0.0702], ["N", 0.5, 0.0, 0.0702], ["N", 0.6667, 0.3333, 0.0702], ["N", 0.8333, 0.6667, 0.0702], ["N", 0.8333, 0.1667, 0.0702], ["Ga", 0.0, 0.5, 0.1127], ["Ga", 0.1667, 0.8333, 0.1127], ["Ga", 0.0, 0.0, 0.1127], ["Ga", 0.1667, 0.3333, 0.1127], ["Ga", 0.3333, 0.6667, 0.1127], ["Ga", 0.3333, 0.1667, 0.1127], ["Ga", 0.5, 0.5, 0.1127], ["Ga", 0.6667, 0.8333, 0.1127], ["Ga", 0.5, 0.0, 0.1127], ["Ga", 0.6667, 0.3333, 0.1127], ["Ga", 0.8333, 0.6667, 0.1127], ["Ga", 0.8333, 0.1667, 0.1127], ["N", 0.1667, 0.6667, 0.1266], ["N", 0.3333, 1.0, 0.1266], ["N", 0.1667, 0.1667, 0.1266], ["N", 0.3333, 0.5, 0.1266], ["N", 0.5, 0.8333, 0.1266], ["N", 0.5, 0.3333, 0.1266], ["N", 0.6667, 0.6667, 0.1266], ["N", 0.8333, 1.0, 0.1266], ["N", 0.6667, 0.1667, 0.1266], ["N", 0.8333, 0.5, 0.1266], ["N", 0.0, 0.8333, 0.1266], ["N", 1.0, 0.3333, 0.1266], ["Ga", 0.1667, 0.6667, 0.1691], ["Ga", 0.3333, 1.0, 0.1691], ["Ga", 0.1667, 0.1667, 0.1691], ["Ga", 0.3333, 0.5, 0.1691], ["Ga", 0.5, 0.8333, 0.1691], ["Ga", 0.5, 0.3333, 0.1691], ["Ga", 0.6667, 0.6667, 0.1691], ["Ga", 0.8333, 1.0, 0.1691], ["Ga", 0.6667, 0.1667, 0.1691], ["Ga", 0.8333, 0.5, 0.1691], ["Ga", 0.0, 0.8333, 0.1691], ["Ga", 1.0, 0.3333, 0.1691], ["N", 0.0, 0.5, 0.183], ["N", 0.1667, 0.8333, 0.183], ["N", 0.0, 0.0, 0.183], ["N", 0.1667, 0.3333, 0.183], ["N", 0.3333, 0.6667, 0.183], ["N", 0.3333, 0.1667, 0.183], ["N", 0.5, 0.5, 0.183], ["N", 0.6667, 0.8333, 0.183], ["N", 0.5, 0.0, 0.183], ["N", 0.6667, 0.3333, 0.183], ["N", 0.8333, 0.6667, 0.183], ["N", 0.8333, 0.1667, 0.183], ["Ga", 0.0, 0.5, 0.2254], ["Ga", 0.1667, 0.8333, 0.2254], ["Ga", 0.0, 0.0, 0.2254], ["Ga", 0.1667, 0.3333, 0.2254], ["Ga", 0.3333, 0.6667, 0.2254], ["Ga", 0.3333, 0.1667, 0.2254], ["Ga", 0.5, 0.5, 0.2254], ["Ga", 0.6667, 0.8333, 0.2254], ["Ga", 0.5, 0.0, 0.2254], ["Ga", 0.6667, 0.3333, 0.2254], ["Ga", 0.8333, 0.6667, 0.2254], ["Ga", 0.8333, 0.1667, 0.2254], ["N", 0.1667, 0.6667, 0.2393], ["N", 0.3333, 1.0, 0.2393], ["N", 0.1667, 0.1667, 0.2393], ["N", 0.3333, 0.5, 0.2393], ["N", 0.5, 0.8333, 0.2393], ["N", 0.5, 0.3333, 0.2393], ["N", 0.6667, 0.6667, 0.2393], ["N", 0.8333, 1.0, 0.2393], ["N", 0.6667, 0.1667, 0.2393], ["N", 0.8333, 0.5, 0.2393], ["N", 0.0, 0.8333, 0.2393], ["N", 1.0, 0.3333, 0.2393], ["H", 0.3333, 1.0, 0.2615], ["H", 0.1667, 0.1667, 0.2615], ["H", 0.3333, 0.5, 0.2615], ["H", 0.5, 0.8333, 0.2615], ["H", 0.6667, 0.6667, 0.2615], ["H", 0.6667, 0.1667, 0.2615], ["H", 0.8333, 0.5, 0.2615], ["H", 0.0, 0.8333, 0.2615], ["H", 1.0, 0.3333, 0.2615], ["O", 0.6756, 0.8021, 0.9062], ["O", 0.6067, 0.5781, 0.7436], ["O", 0.3236, 0.8365, 0.6969], ["O", 0.472, 0.0041, 0.8618], ["O", 0.896, 0.3811, 0.914], ["O", 0.4993, 0.4373, 0.8054], ["Ga", 0.7258, 0.2089, 0.6679], ["O", 0.8519, 0.6366, 0.96], ["O", 0.1467, 0.09, 0.8726], ["O", 0.8536, 0.6688, 0.6483], ["Ga", 0.9419, 0.4755, 0.8267], ["O", 0.7822, 0.9084, 0.741], ["O", 0.1187, 0.3344, 0.6475], ["O", 0.3445, 0.1957, 0.6518], ["Ga", 0.8175, 0.4647, 0.9398], ["Ga", 0.7463, 0.5328, 0.7364], ["Ga", 0.6182, 0.6305, 0.8114], ["O", 0.8975, 0.4994, 0.7486], ["Ga", 0.4755, 0.0133, 0.9016], ["O", 0.7711, 0.1767, 0.7484], ["O", 0.3469, 0.3179, 0.9173], ["O", 0.8604, 0.1548, 0.9569], ["Ga", 0.9405, 0.8851, 0.725], ["O", 0.025, 0.5415, 0.6468], ["O", 0.3833, 0.8723, 0.8084], ["Ga", 0.5581, 0.8801, 0.8126], ["O", 0.9235, 0.0412, 0.7989], ["Ga", 0.9656, 0.8089, 0.9434], ["O", 0.6383, 0.8661, 0.9602], ["O", 0.0855, 0.8951, 0.7997], ["O", 0.7575, 0.2664, 0.8635], ["O", 0.9345, 0.0245, 0.9078], ["Ga", 0.3023, 0.9935, 0.9482], ["O", 0.3438, 0.3764, 0.7531], ["O", 0.4368, 0.3033, 0.7021], ["O", 0.3633, 0.1672, 0.9619], ["O", 0.288, 0.9605, 0.9095], ["Ta", 0.9501, 0.7412, 0.829], ["O", 0.9706, 0.465, 0.9624], ["O", 0.7007, 0.0555, 0.9034], ["O", 0.1379, 0.8586, 0.9634], ["Ga", 0.0023, 0.3367, 0.9403], ["Ga", 0.2071, 0.3848, 0.7753], ["O", 0.0453, 0.0553, 0.7469], ["O", 0.5851, 0.756, 0.7911], ["Ga", 0.953, 0.019, 0.8687], ["O", 0.3425, 0.6845, 0.8553], ["O", 0.434, 0.6972, 0.7382], ["Ga", 0.2465, 0.1706, 0.689], ["O", 0.1734, 0.8434, 0.6477], ["Ga", 0.8642, 0.1527, 0.8144], ["O", 0.5425, 0.1911, 0.9133], ["O", 0.6085, 0.9131, 0.6889], ["O", 0.5148, 0.2962, 0.8576], ["O", 0.7282, 0.5103, 0.6953], ["Ga", 0.6701, 0.0675, 0.859], ["Ga", 0.8903, 0.1054, 0.737], ["O", 0.9891, 0.8003, 0.9058], ["O", 0.5264, 0.0546, 0.6465], ["O", 0.9126, 0.9273, 0.9608], ["O", 0.8377, 0.8238, 0.6904], ["Ga", 0.3301, 0.9558, 0.7799], ["Ga", 0.8888, 0.5265, 0.6746], ["Ga", 0.4536, 0.4045, 0.8457], ["Ga", 0.1394, 0.9211, 0.8858], ["Ga", 0.6468, 0.3257, 0.8841], ["Ga", 0.8224, 0.9765, 0.6701], ["O", 0.561, 0.4953, 0.6465], ["O", 0.0431, 0.3083, 0.7512], ["Ga", 0.1802, 0.6937, 0.6712], ["O", 0.3471, 0.7008, 0.6497], ["O", 0.3449, 0.6328, 0.9612], ["O", 0.9029, 0.3287, 0.8017], ["O", 0.9779, 0.9781, 0.648], ["O", 0.2336, 0.5198, 0.8001], ["Ga", 0.0246, 0.6799, 0.7636], ["O", 0.8846, 0.3522, 0.6868], ["O", 0.2107, 0.7978, 0.7564], ["O", 0.8935, 0.1382, 0.8545], ["O", 0.1648, 0.355, 0.9591], ["O", 0.8053, 0.12, 0.6474], ["Ga", 0.2136, 0.2672, 0.89], ["Ga", 0.4291, 0.461, 0.7181], ["Ga", 0.4483, 0.3125, 0.774], ["O", 0.5553, 0.6057, 0.8507], ["O", 0.2811, 0.3798, 0.8559], ["O", 0.5903, 0.1557, 0.6984], ["Ga", 0.9369, 0.3175, 0.8803], ["O", 0.9057, 0.7274, 0.7452], ["Ga", 0.233, 0.5051, 0.8394], ["O", 0.1521, 0.8283, 0.8528], ["O", 0.6818, 0.4567, 0.9126], ["O", 0.4871, 0.4652, 0.9607], ["O", 0.0257, 0.6944, 0.6912], ["Ga", 0.3561, 0.8036, 0.7345], ["O", 0.8721, 0.5666, 0.8482], ["O", 0.5223, 0.607, 0.6913], ["O", 0.9096, 0.8578, 0.851], ["O", 0.9276, 0.1332, 0.6976], ["O", 0.2156, 0.3164, 0.7004], ["O", 0.6133, 0.8728, 0.8514], ["Ga", 0.4826, 0.9771, 0.6819], ["Ta", 0.0721, 0.3503, 0.6848], ["Ga", 0.6981, 0.646, 0.6716], ["O", 0.6689, 0.7962, 0.6476], ["Ga", 0.3422, 0.4644, 0.9402], ["O", 0.4675, 0.99, 0.7512], ["Ga", 0.3207, 0.8383, 0.8472], ["O", 0.4362, 0.9468, 0.9611], ["O", 0.4491, 0.8318, 0.9067], ["Ga", 0.6018, 0.166, 0.7387], ["Ta", 0.5201, 0.7164, 0.8821], ["O", 0.6619, 0.3393, 0.9622], ["O", 0.0526, 0.4471, 0.8522], ["O", 0.6031, 0.3247, 0.7537], ["O", 0.0218, 0.6334, 0.8022], ["Ga", 0.6126, 0.7513, 0.7496], ["Ga", 0.0236, 0.8458, 0.6684], ["Ta", 0.7821, 0.9856, 0.9296], ["Ga", 0.9066, 0.3504, 0.7616], ["O", 0.6743, 0.0703, 0.815], ["Ga", 0.4569, 0.8009, 0.9453], ["O", 0.0741, 0.3046, 0.9027], ["O", 0.1909, 0.2432, 0.8002], ["Ta", 0.0952, 0.062, 0.7863], ["O", 0.1674, 0.5363, 0.6945], ["O", 0.1188, 0.9877, 0.698], ["O", 0.3178, 0.1165, 0.7795], ["O", 0.6838, 0.3361, 0.6488], ["Ga", 0.511, 0.3232, 0.9373], ["O", 0.4004, 0.5735, 0.9064], ["Ga", 0.5037, 0.7403, 0.6716], ["Ga", 0.5264, 0.3344, 0.6666], ["O", 0.7974, 0.6848, 0.8038]]}, "structure_after_r2scan": {"lattice_angstrom": [[9.567, 5.524, 0.0], [-9.567, 5.524, 0.0], [0.0, 0.0, 46.084]], "sites_fractional": [["Ga", 0.0061, 0.5064, 0.6084], ["Ga", 0.1707, 0.8365, 0.6082], ["Ga", 0.9999, 0.0003, 0.6086], ["Ga", 0.1653, 0.3363, 0.6087], ["Ga", 0.3383, 0.6732, 0.6096], ["Ga", 0.3332, 0.1676, 0.611], ["Ga", 0.509, 0.5013, 0.6086], ["Ga", 0.6704, 0.8315, 0.6074], ["Ga", 0.5042, 0.0067, 0.6086], ["Ga", 0.6717, 0.3356, 0.6075], ["Ga", 0.8387, 0.669, 0.608], ["Ga", 0.8339, 0.1643, 0.6077], ["N", 0.1739, 0.6711, 0.5943], ["N", 0.3363, 0.0051, 0.5951], ["N", 0.1685, 0.1698, 0.5961], ["N", 0.3388, 0.5034, 0.5969], ["N", 0.5053, 0.8383, 0.5954], ["N", 0.501, 0.3307, 0.5952], ["N", 0.6714, 0.667, 0.5937], ["N", 0.8345, 0.9994, 0.5941], ["N", 0.6715, 0.1705, 0.5939], ["N", 0.837, 0.5023, 0.5945], ["N", 0.0039, 0.8361, 0.5943], ["N", 0.9989, 0.3352, 0.5946], ["Ga", 0.1678, 0.6675, 0.5524], ["Ga", 0.3337, 0.0012, 0.5529], ["Ga", 0.1673, 0.1669, 0.5532], ["Ga", 0.3342, 0.5008, 0.5533], ["Ga", 0.5006, 0.8342, 0.5528], ["Ga", 0.4996, 0.3322, 0.5528], ["Ga", 0.6675, 0.6666, 0.552], ["Ga", 0.8336, 0.9999, 0.5521], ["Ga", 0.6673, 0.1672, 0.5521], ["Ga", 0.8339, 0.5004, 0.5524], ["Ga", 0.0005, 0.8337, 0.5524], ["Ga", 0.9994, 0.3336, 0.5525], ["N", 0.0, 0.5, 0.5386], ["N", 0.1667, 0.8333, 0.5386], ["N", 0.0, 0.0, 0.5386], ["N", 0.1667, 0.3333, 0.5386], ["N", 0.3333, 0.6667, 0.5386], ["N", 0.3333, 0.1667, 0.5386], ["N", 0.5, 0.5, 0.5386], ["N", 0.6667, 0.8333, 0.5386], ["N", 0.5, 0.0, 0.5386], ["N", 0.6667, 0.3333, 0.5386], ["N", 0.8333, 0.6667, 0.5386], ["N", 0.8333, 0.1667, 0.5386], ["Ga", 0.0, 0.5, 0.4961], ["Ga", 0.1667, 0.8333, 0.4961], ["Ga", 0.0, 0.0, 0.4961], ["Ga", 0.1667, 0.3333, 0.4961], ["Ga", 0.3333, 0.6667, 0.4961], ["Ga", 0.3333, 0.1667, 0.4961], ["Ga", 0.5, 0.5, 0.4961], ["Ga", 0.6667, 0.8333, 0.4961], ["Ga", 0.5, 0.0, 0.4961], ["Ga", 0.6667, 0.3333, 0.4961], ["Ga", 0.8333, 0.6667, 0.4961], ["Ga", 0.8333, 0.1667, 0.4961], ["N", 0.1667, 0.6667, 0.4822], ["N", 0.3333, 1.0, 0.4822], ["N", 0.1667, 0.1667, 0.4822], ["N", 0.3333, 0.5, 0.4822], ["N", 0.5, 0.8333, 0.4822], ["N", 0.5, 0.3333, 0.4822], ["N", 0.6667, 0.6667, 0.4822], ["N", 0.8333, 1.0, 0.4822], ["N", 0.6667, 0.1667, 0.4822], ["N", 0.8333, 0.5, 0.4822], ["N", 0.0, 0.8333, 0.4822], ["N", 1.0, 0.3333, 0.4822], ["Ga", 0.1667, 0.6667, 0.4398], ["Ga", 0.3333, 1.0, 0.4398], ["Ga", 0.1667, 0.1667, 0.4398], ["Ga", 0.3333, 0.5, 0.4398], ["Ga", 0.5, 0.8333, 0.4398], ["Ga", 0.5, 0.3333, 0.4398], ["Ga", 0.6667, 0.6667, 0.4398], ["Ga", 0.8333, 1.0, 0.4398], ["Ga", 0.6667, 0.1667, 0.4398], ["Ga", 0.8333, 0.5, 0.4398], ["Ga", 0.0, 0.8333, 0.4398], ["Ga", 1.0, 0.3333, 0.4398], ["N", 0.0, 0.5, 0.4259], ["N", 0.1667, 0.8333, 0.4259], ["N", 0.0, 0.0, 0.4259], ["N", 0.1667, 0.3333, 0.4259], ["N", 0.3333, 0.6667, 0.4259], ["N", 0.3333, 0.1667, 0.4259], ["N", 0.5, 0.5, 0.4259], ["N", 0.6667, 0.8333, 0.4259], ["N", 0.5, 0.0, 0.4259], ["N", 0.6667, 0.3333, 0.4259], ["N", 0.8333, 0.6667, 0.4259], ["N", 0.8333, 0.1667, 0.4259], ["Ga", 0.0, 0.5, 0.3834], ["Ga", 0.1667, 0.8333, 0.3834], ["Ga", 0.0, 0.0, 0.3834], ["Ga", 0.1667, 0.3333, 0.3834], ["Ga", 0.3333, 0.6667, 0.3834], ["Ga", 0.3333, 0.1667, 0.3834], ["Ga", 0.5, 0.5, 0.3834], ["Ga", 0.6667, 0.8333, 0.3834], ["Ga", 0.5, 0.0, 0.3834], ["Ga", 0.6667, 0.3333, 0.3834], ["Ga", 0.8333, 0.6667, 0.3834], ["Ga", 0.8333, 0.1667, 0.3834], ["N", 0.1667, 0.6667, 0.3695], ["N", 0.3333, 1.0, 0.3695], ["N", 0.1667, 0.1667, 0.3695], ["N", 0.3333, 0.5, 0.3695], ["N", 0.5, 0.8333, 0.3695], ["N", 0.5, 0.3333, 0.3695], ["N", 0.6667, 0.6667, 0.3695], ["N", 0.8333, 1.0, 0.3695], ["N", 0.6667, 0.1667, 0.3695], ["N", 0.8333, 0.5, 0.3695], ["N", 0.0, 0.8333, 0.3695], ["N", 1.0, 0.3333, 0.3695], ["H", 0.3333, 1.0, 0.3474], ["H", 0.1667, 0.1667, 0.3474], ["H", 0.3333, 0.5, 0.3474], ["H", 0.5, 0.8333, 0.3474], ["H", 0.6667, 0.6667, 0.3474], ["H", 0.6667, 0.1667, 0.3474], ["H", 0.8333, 0.5, 0.3474], ["H", 0.0, 0.8333, 0.3474], ["H", 1.0, 0.3333, 0.3474], ["Ga", 0.9958, 0.4976, 0.0014], ["Ga", 0.1594, 0.8328, 0.0022], ["Ga", 0.9879, 0.9915, 0.9984], ["Ga", 0.1648, 0.3335, 0.9992], ["Ga", 0.3298, 0.6587, 0.0009], ["Ga", 0.3349, 0.1702, 0.0013], ["Ga", 0.4998, 0.4968, 0.0004], ["Ga", 0.6643, 0.8359, 0.9996], ["Ga", 0.493, 0.9952, 0.001], ["Ga", 0.6645, 0.3325, 0.0012], ["Ga", 0.8312, 0.6602, 0.9994], ["Ga", 0.8343, 0.1665, 0.9982], ["N", 0.1656, 0.6665, 0.0134], ["N", 0.3296, 0.9995, 0.0149], ["N", 0.16, 0.1619, 0.0117], ["N", 0.3318, 0.4949, 0.0147], ["N", 0.4953, 0.8294, 0.0142], ["N", 0.4996, 0.3331, 0.0156], ["N", 0.6664, 0.6685, 0.0123], ["N", 0.829, 0.0006, 0.0139], ["N", 0.6646, 0.1621, 0.0124], ["N", 0.8308, 0.4978, 0.0154], ["N", 0.9919, 0.8299, 0.0148], ["N", 0.9981, 0.3303, 0.014], ["Ga", 0.1667, 0.6667, 0.0562], ["Ga", 0.3332, 0.0002, 0.0568], ["Ga", 0.1651, 0.1658, 0.0553], ["Ga", 0.3331, 0.4989, 0.0565], ["Ga", 0.4997, 0.8328, 0.0564], ["Ga", 0.5002, 0.3336, 0.057], ["Ga", 0.6671, 0.6672, 0.0555], ["Ga", 0.833, 0.0005, 0.056], ["Ga", 0.6672, 0.1662, 0.0557], ["Ga", 0.8331, 0.5003, 0.0568], ["Ga", 0.9982, 0.833, 0.0565], ["Ga", 0.9997, 0.3324, 0.0561], ["N", 0.0, 0.5, 0.0702], ["N", 0.1667, 0.8333, 0.0702], ["N", 0.0, 0.0, 0.0702], ["N", 0.1667, 0.3333, 0.0702], ["N", 0.3333, 0.6667, 0.0702], ["N", 0.3333, 0.1667, 0.0702], ["N", 0.5, 0.5, 0.0702], ["N", 0.6667, 0.8333, 0.0702], ["N", 0.5, 0.0, 0.0702], ["N", 0.6667, 0.3333, 0.0702], ["N", 0.8333, 0.6667, 0.0702], ["N", 0.8333, 0.1667, 0.0702], ["Ga", 0.0, 0.5, 0.1127], ["Ga", 0.1667, 0.8333, 0.1127], ["Ga", 0.0, 0.0, 0.1127], ["Ga", 0.1667, 0.3333, 0.1127], ["Ga", 0.3333, 0.6667, 0.1127], ["Ga", 0.3333, 0.1667, 0.1127], ["Ga", 0.5, 0.5, 0.1127], ["Ga", 0.6667, 0.8333, 0.1127], ["Ga", 0.5, 0.0, 0.1127], ["Ga", 0.6667, 0.3333, 0.1127], ["Ga", 0.8333, 0.6667, 0.1127], ["Ga", 0.8333, 0.1667, 0.1127], ["N", 0.1667, 0.6667, 0.1266], ["N", 0.3333, 1.0, 0.1266], ["N", 0.1667, 0.1667, 0.1266], ["N", 0.3333, 0.5, 0.1266], ["N", 0.5, 0.8333, 0.1266], ["N", 0.5, 0.3333, 0.1266], ["N", 0.6667, 0.6667, 0.1266], ["N", 0.8333, 1.0, 0.1266], ["N", 0.6667, 0.1667, 0.1266], ["N", 0.8333, 0.5, 0.1266], ["N", 0.0, 0.8333, 0.1266], ["N", 1.0, 0.3333, 0.1266], ["Ga", 0.1667, 0.6667, 0.1691], ["Ga", 0.3333, 1.0, 0.1691], ["Ga", 0.1667, 0.1667, 0.1691], ["Ga", 0.3333, 0.5, 0.1691], ["Ga", 0.5, 0.8333, 0.1691], ["Ga", 0.5, 0.3333, 0.1691], ["Ga", 0.6667, 0.6667, 0.1691], ["Ga", 0.8333, 1.0, 0.1691], ["Ga", 0.6667, 0.1667, 0.1691], ["Ga", 0.8333, 0.5, 0.1691], ["Ga", 0.0, 0.8333, 0.1691], ["Ga", 1.0, 0.3333, 0.1691], ["N", 0.0, 0.5, 0.183], ["N", 0.1667, 0.8333, 0.183], ["N", 0.0, 0.0, 0.183], ["N", 0.1667, 0.3333, 0.183], ["N", 0.3333, 0.6667, 0.183], ["N", 0.3333, 0.1667, 0.183], ["N", 0.5, 0.5, 0.183], ["N", 0.6667, 0.8333, 0.183], ["N", 0.5, 0.0, 0.183], ["N", 0.6667, 0.3333, 0.183], ["N", 0.8333, 0.6667, 0.183], ["N", 0.8333, 0.1667, 0.183], ["Ga", 0.0, 0.5, 0.2254], ["Ga", 0.1667, 0.8333, 0.2254], ["Ga", 0.0, 0.0, 0.2254], ["Ga", 0.1667, 0.3333, 0.2254], ["Ga", 0.3333, 0.6667, 0.2254], ["Ga", 0.3333, 0.1667, 0.2254], ["Ga", 0.5, 0.5, 0.2254], ["Ga", 0.6667, 0.8333, 0.2254], ["Ga", 0.5, 0.0, 0.2254], ["Ga", 0.6667, 0.3333, 0.2254], ["Ga", 0.8333, 0.6667, 0.2254], ["Ga", 0.8333, 0.1667, 0.2254], ["N", 0.1667, 0.6667, 0.2393], ["N", 0.3333, 1.0, 0.2393], ["N", 0.1667, 0.1667, 0.2393], ["N", 0.3333, 0.5, 0.2393], ["N", 0.5, 0.8333, 0.2393], ["N", 0.5, 0.3333, 0.2393], ["N", 0.6667, 0.6667, 0.2393], ["N", 0.8333, 1.0, 0.2393], ["N", 0.6667, 0.1667, 0.2393], ["N", 0.8333, 0.5, 0.2393], ["N", 0.0, 0.8333, 0.2393], ["N", 1.0, 0.3333, 0.2393], ["H", 0.3333, 1.0, 0.2615], ["H", 0.1667, 0.1667, 0.2615], ["H", 0.3333, 0.5, 0.2615], ["H", 0.5, 0.8333, 0.2615], ["H", 0.6667, 0.6667, 0.2615], ["H", 0.6667, 0.1667, 0.2615], ["H", 0.8333, 0.5, 0.2615], ["H", 0.0, 0.8333, 0.2615], ["H", 1.0, 0.3333, 0.2615], ["O", 0.6876, 0.8204, 0.9058], ["O", 0.6252, 0.6021, 0.7439], ["O", 0.3307, 0.8467, 0.6974], ["O", 0.4843, 0.0248, 0.8624], ["O", 0.9024, 0.3935, 0.9141], ["O", 0.5145, 0.4585, 0.8052], ["Ga", 0.7322, 0.2198, 0.6687], ["O", 0.8599, 0.6489, 0.9598], ["O", 0.1582, 0.1112, 0.8729], ["O", 0.857, 0.6754, 0.6483], ["Ga", 0.9534, 0.4989, 0.8269], ["O", 0.7977, 0.9312, 0.7414], ["O", 0.1246, 0.3412, 0.6472], ["O", 0.3458, 0.2023, 0.6517], ["Ga", 0.8246, 0.4769, 0.9399], ["Ga", 0.7673, 0.561, 0.7362], ["Ga", 0.6332, 0.6514, 0.8113], ["O", 0.9105, 0.5231, 0.75], ["Ga", 0.4903, 0.0301, 0.9024], ["O", 0.782, 0.1983, 0.7486], ["O", 0.3544, 0.3317, 0.9175], ["O", 0.8659, 0.1671, 0.9571], ["Ga", 0.9538, 0.9083, 0.7245], ["O", 0.0274, 0.5444, 0.6472], ["O", 0.398, 0.8947, 0.809], ["Ga", 0.5718, 0.9007, 0.8131], ["O", 0.9406, 0.0706, 0.7984], ["Ga", 0.9727, 0.8212, 0.943], ["O", 0.645, 0.8768, 0.9603], ["O", 0.0968, 0.9163, 0.7994], ["O", 0.7676, 0.2872, 0.8635], ["O", 0.944, 0.0481, 0.9079], ["Ga", 0.3088, 0.0028, 0.9481], ["O", 0.3586, 0.398, 0.7528], ["O", 0.4407, 0.3169, 0.7017], ["O", 0.3703, 0.1764, 0.962], ["O", 0.2997, 0.974, 0.9095], ["Ta", 0.9641, 0.765, 0.8294], ["O", 0.9774, 0.4762, 0.9625], ["O", 0.7054, 0.0717, 0.904], ["O", 0.1435, 0.8697, 0.9633], ["Ga", 0.0094, 0.3492, 0.9403], ["Ga", 0.2201, 0.406, 0.7746], ["O", 0.0618, 0.078, 0.7469], ["O", 0.6028, 0.7797, 0.7915], ["Ga", 0.9648, 0.0416, 0.869], ["O", 0.3543, 0.7046, 0.8553], ["O", 0.4512, 0.7214, 0.7389], ["Ga", 0.2486, 0.1813, 0.6887], ["O", 0.1744, 0.8481, 0.6478], ["Ga", 0.8776, 0.177, 0.8147], ["O", 0.5498, 0.208, 0.913], ["O", 0.6157, 0.9233, 0.6884], ["O", 0.5226, 0.3157, 0.8578], ["O", 0.7359, 0.5251, 0.6959], ["Ga", 0.6813, 0.089, 0.859], ["Ga", 0.9035, 0.1282, 0.7376], ["O", 0.0008, 0.8232, 0.9053], ["O", 0.5267, 0.0601, 0.6465], ["O", 0.9194, 0.9395, 0.9603], ["O", 0.8417, 0.8335, 0.6909], ["Ga", 0.3436, 0.9762, 0.7804], ["Ga", 0.8927, 0.5356, 0.6746], ["Ga", 0.464, 0.425, 0.8451], ["Ga", 0.1538, 0.9443, 0.886], ["Ga", 0.6545, 0.3437, 0.884], ["Ga", 0.8232, 0.9845, 0.6707], ["O", 0.5636, 0.5027, 0.6467], ["O", 0.0525, 0.3275, 0.7517], ["Ga", 0.185, 0.7017, 0.6719], ["O", 0.3503, 0.7083, 0.6498], ["O", 0.3518, 0.6428, 0.961], ["O", 0.9122, 0.3514, 0.802], ["O", 0.9781, 0.9836, 0.6481], ["O", 0.2462, 0.5406, 0.7997], ["Ga", 0.0381, 0.7052, 0.7647], ["O", 0.8879, 0.363, 0.6879], ["O", 0.2246, 0.8173, 0.7574], ["O", 0.9073, 0.1625, 0.8547], ["O", 0.1707, 0.3657, 0.9592], ["O", 0.8088, 0.1296, 0.6477], ["Ga", 0.226, 0.2893, 0.8895], ["Ga", 0.4559, 0.4812, 0.7194], ["Ga", 0.4597, 0.3307, 0.7746], ["O", 0.5666, 0.6256, 0.8502], ["O", 0.2918, 0.401, 0.8555], ["O", 0.5955, 0.1655, 0.6986], ["Ga", 0.9496, 0.3395, 0.88], ["O", 0.9219, 0.7522, 0.7451], ["Ga", 0.2442, 0.5266, 0.8389], ["O", 0.1659, 0.8522, 0.8529], ["O", 0.6908, 0.4731, 0.9129], ["O", 0.4925, 0.4753, 0.961], ["O", 0.0304, 0.7027, 0.6914], ["Ga", 0.3693, 0.8239, 0.7353], ["O", 0.885, 0.5906, 0.8487], ["O", 0.5297, 0.6192, 0.6915], ["O", 0.9218, 0.8822, 0.8506], ["O", 0.9279, 0.1433, 0.6977], ["O", 0.2062, 0.3147, 0.7006], ["O", 0.6263, 0.894, 0.8519], ["Ga", 0.4889, 0.9873, 0.6821], ["Ta", 0.0761, 0.36, 0.6841], ["Ga", 0.7029, 0.6562, 0.6714], ["O", 0.6708, 0.8013, 0.6477], ["Ga", 0.3492, 0.4769, 0.9403], ["O", 0.4798, 0.0103, 0.7516], ["Ga", 0.3341, 0.8602, 0.8476], ["O", 0.4411, 0.9547, 0.9612], ["O", 0.4575, 0.8448, 0.9067], ["Ga", 0.6124, 0.1862, 0.7387], ["Ta", 0.5303, 0.7333, 0.882], ["O", 0.6687, 0.352, 0.9623], ["O", 0.0647, 0.47, 0.8521], ["O", 0.612, 0.3425, 0.7537], ["O", 0.0383, 0.6581, 0.8031], ["Ga", 0.6288, 0.7747, 0.7501], ["Ga", 0.0257, 0.8529, 0.6685], ["Ta", 0.7887, 0.9995, 0.9295], ["Ga", 0.9168, 0.3715, 0.762], ["O", 0.6877, 0.0909, 0.8152], ["Ga", 0.4639, 0.811, 0.9452], ["O", 0.0884, 0.3285, 0.9024], ["O", 0.2103, 0.2676, 0.7996], ["Ta", 0.1103, 0.0854, 0.7861], ["O", 0.1735, 0.5454, 0.6946], ["O", 0.1224, 0.997, 0.6979], ["O", 0.3306, 0.1361, 0.7802], ["O", 0.6866, 0.3431, 0.649], ["Ga", 0.5179, 0.3357, 0.9375], ["O", 0.4159, 0.5893, 0.9065], ["Ga", 0.5072, 0.7494, 0.6717], ["Ga", 0.5272, 0.3405, 0.666], ["O", 0.812, 0.7055, 0.8037]]}, "definitions": "The barrier for holes is the channel's valence edge less the insulator's, and that for electrons is the insulator's conduction edge less the channel's. By our own rule, the glass's valence edge passes over one filled level for every 20 anions, which in oxides usually puts it 0.2 to 0.7 eV under the highest, and with nitrogen can put it further. Its conduction edge passes over up to as many empty levels that are spread over fewer than ten atoms.", "run_times": ["r²SCAN and HSE06 on the channel's crystal (4 atoms): 11 s on 16 vCPUs (Intel Xeon).", "melt, quench and vibrations of the glass with PET-MAD, 6 runs (120 atoms): 2,611 to 5,065 s each on 4 vCPUs (AMD EPYC).", "r²SCAN relaxation of the glass in the DFT code, 6 runs (120 atoms): 136 to 478 s each on 16 vCPUs (AMD EPYC, Intel Xeon).", "levels of the glass in the DFT code, once with HSE06 and twice with dielectric-dependent PBE0, 6 runs (120 atoms): 366 to 683 s each on 16 vCPUs (AMD EPYC).", "melt and quench of the insulator on the channel with PET-MAD, 10 runs (302 atoms): 941 to 3,780 s each on 16 vCPUs (AMD EPYC, Intel Xeon).", "r²SCAN relaxation of the stack in the DFT code, 10 runs (392 atoms): 426 to 1,623 s each on 16 vCPUs (AMD EPYC, Intel Xeon)."]}